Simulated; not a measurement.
{"formula": "K4NpS5", "space_group": "I4/m", "property": "effective masses", "method": {"name": "r²SCAN+rVV10 without spin–orbit coupling or phonons, as the bare bands' conductivity masses, averaged over each edge's carriers at 300 K", "program": "The DFT code and BoltzTraP2 26.3.1"}, "notes": ["A carrier's mass is the harmonic mean over directions.", "The distance to the next band is the least at one k-point, among the states within 0.1 eV of the edge.", "The masses are averaged over magnetic domains.", "The moments are held in their order, which a real crystal may have lost at 300 K. Another order, even of nearly the same energy, can halve or double a heavy mass.", "Values are capped at 50 mₑ. A heavier mass is only rough, and the interpolation's noise can make it far too light.", "In reality an actinide's 5f bands are much changed by spin–orbit coupling and by correlation, which are left out, so the figures for any edge that is made of them are only a rough guide.", "The remaining notes are on the crystal's structure and ground state.", "A partly filled 5f shell has several states in r²SCAN, and a calculation can end in one that is up to 0.1 eV per atom above the lowest, with another gap and another ranking of the magnetic orders.", "The ground state's moments on neptunium are the spins alone, without the orbital moments that spin–orbit coupling brings. The real moments on neptunium, and their order, may be quite different, or they may vanish.", "r²SCAN puts the filled 5f levels of neptunium too high and the empty ones too low, so the real gap may be much wider than r²SCAN's.", "With spin–orbit coupling a gap in r²SCAN+rVV10 is usually too narrow, so it needn't be nearer the real one than the gap without.", "r²SCAN+rVV10 can choose the wrong magnetic order, or give one to a crystal that really has none."], "caution": "Some of these results are doubtful; see the notes after them.", "structure": {"cell": {"a": 9.736, "c": 5.877}, "sites": [["K", "8h", 0.1956, 0.4057, 0], ["Np", "2a", 0, 0, 0], ["S", "2b", 0, 0, 0.5], ["S", "8h", 0.0817, 0.7571, 0]], "relaxed_in": "r²SCAN+rVV10", "starting_structure": "a calculated one, made by putting other elements into a structure from the Materials Project or the Crystallography Open Database and relaxing it with the learned potential PET-OMat"}, "values": {"electron_mass_mₑ": 3.6, "electron_masses_by_direction_mₑ": {"in the ab plane": "over 50", "along c": 1.2}, "electron_density_of_states_mass_mₑ": 6.6, "effective_density_of_conduction_states_at_300_K_per_cm3": 4.3e+20, "distance_to_the_next_conduction_band_of_its_spin_eV": 0.25, "hole_mass_mₑ": 11, "hole_masses_by_direction_mₑ": {"in the ab plane": 9.5, "along c": 16}, "hole_density_of_states_mass_mₑ": 6.8, "effective_density_of_valence_states_at_300_K_per_cm3": 4.4e+20, "distance_to_the_next_valence_band_of_its_spin_eV": 0.09}, "ground_state": {"method": "r²SCAN+rVV10", "program": "dft", "energy_above_hull_meV_per_atom": 121, "magnetic_order": "antiferromagnetic"}, "notes_on_the_results": {"notes": ["Electrons: 60 mₑ in the ab plane and 1.24 along c, with a harmonic mean of 3.56. Their density-of-states mass, with all bands and valleys, is 6.64 mₑ. At the edge's own wavevector, the next band of its spin lies 0.42 eV higher. Among the states within 0.1 eV of the edge, that vertical distance falls to about 0.25 eV.", "The gap of these bands, 0.71 eV, is well under HSE06's, 1.51, so their edges may be other states than the real ones, or have other shapes.", "The magnetic cell is twice as large as the crystal's primitive cell. That folds the bands, so the next band can be the same one, brought from another wavevector.", "The remaining notes are on the crystal's structure and ground state.", "The crystal's relaxation moved far from the starting structure."], "on_the_method": {"known_error": "We have no test on magnets or on bands as narrow as its electrons' and holes', whose masses depend strongly on the functional, and whose real carriers often hop as small polarons."}}, "run_times": {"this_property": ["r²SCAN+rVV10 single point with band energies, 5 runs (20 atoms, 96 k-points, spin-polarised): from 61 s (bands at 61 k-points) to 3.5 min (bands at 320 k-points) on 16 vCPUs, summing to 12 min.", "BoltzTraP2, band interpolation and Boltzmann transport (20 atoms, 18 bands, 467 irreducible k-points): 7 s on 4 vCPUs (AMD EPYC).", "Together these used 3.3 vCPU-hours."]}}